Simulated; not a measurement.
{"molecule": "MoMeCl3", "what": "How trichloro(methyl)molybdenum ionises, takes up an electron and breaks into ions, in the gas", "formula": "CH3Cl3Mo", "ligands": {"Me": "methyl"}, "about": "Each species is calculated as one molecule in vacuum, in its lowest form found. Molecules are chosen to fill series, and some have never been made.", "series": ["The ions of MMeCl3, in the gas", "The ions of MoCl3X, in the gas", "The ions of MoMe₄₋ₙClₙ, in the gas", "The ions of MoMeClₙ, in the gas", "Ions by the loss of Me from MMeCl3, in the gas", "Ions by the loss of X from MoCl3X, in the gas", "Ions by the loss of Me from MoMeClₙ, in the gas", "Ions by the loss of Cl from MMeCl3, in the gas", "Ions by the loss of Cl from MoCl3X, in the gas", "Ions by the loss of Cl from MoMeClₙ, in the gas"], "method": {"program": "PySCF 2.15.1, with density fitting. Our own code converges most of its orbitals, by direct minimisation, moves the atoms, and does some of its sums in a faster order.", "structures": "Relaxed in ωB97X-D3(BJ) and def2-TZVP (def2-SVP on C and H past 12 atoms), with core potentials beyond Kr, and with diffuse s and p functions for an anion. Differences of its forces gave the harmonic vibrations. Hirshfeld's charges and spins rest on spherical, spin-restricted Hartree–Fock atoms in their ground configurations, with fractional fillings.", "search": "A neutral's shapes, conformers and spins were searched with the learned potential OrbMol-v2, and then with DFT. Each ion was relaxed in its likely spins, first in def2-SVP, from the neutral's structure, from forms that the potential proposed and, with up to 8 atoms, from stretched and bent ones. It's the lowest form that any start reached, even if its bonds changed. Other isomers weren't searched for, and may lie lower.", "energies": "Differences of single points on those structures, with all electrons and scalar relativity (X2C), in x2c-TZVPPall with diffuse s, p and d functions (on H, x2c-TZVPall with a diffuse s). Each electronic state is the lowest found in ωB97X-D3(BJ), and the other methods start from it. Open shells are unrestricted, and so is a singlet where that was found to lower it. The main method is ωB97M-V, whose VV10 term is added after convergence, and B2GP-PLYP is a double hybrid. Each species has the spin that is lowest in ωB97M-V, unless all three other functionals put another lower. PBE0, and r²SCAN more so, tend to spread a hole or an extra electron too widely, which makes such ions too stable. An anion counts only if it holds its electron, in ωB97M-V and at its own structure, since the energy of one that doesn't depends on the basis.", "CCSD(T)": "On BHandHLYP's determinant of the same state, in x2c-QZVPPall with diffuse s to f functions (on H, x2c-TZVPPall with diffuse s and p). The empty orbitals are cut to the natural ones with fillings over about 10⁻⁴, and MP2 adds the rest. The valence is correlated, with the outer core of groups 1 to 12 and the filled d shell of groups 13 and 14. It isn't extrapolated to a complete basis.", "shared_terms": "Every method's value includes the same spin–orbit shift, from two-component X2C with Boettger's screening, in a split-valence basis, with 30% exact and 70% non-collinear Slater exchange, whose spin part is scaled where a transition metal's spin would otherwise change. In tests that scaling itself lowered a state by up to 0.14 eV (2% of an ionisation energy), and which states had it isn't recorded. The shift can also miss much of a degenerate level's lowering, which matters most in small radicals of heavy metals. Adiabatic values and thresholds are for 0 K, with the same unscaled zero-point energies. Vertical ones have none. An affinity is positive where the anion lies below the neutral.", "neutrals_whose_search_was_refined_in_PBE0-D3(BJ)_in_dft": ["MoCl3", "CH3"]}, "checks_against_measurements": ["On 24 measured vertical ionisation energies of transition metals' compounds (d⁰ and d¹⁰ halides and oxides, metallocenes and two carbonyls), ωB97M-V is off by a mean of 0.22 eV (2.3%), which passes the limit of 5% that was set beforehand, as do its trends. It had no case like this one, so this counts as unchecked.", "On 23 measured adiabatic ionisation energies of transition metals' compounds (small oxides, carbonyls, Cp compounds and three monofluorides), ωB97M-V is off by a mean of 0.22 eV (2.9%), which passes the limit of 5% that was set beforehand, as do its trends. It had no case like this one, so this counts as unchecked.", "On 36 measured adiabatic electron affinities of transition metals' compounds (mostly oxides and carbonyls, with only two halides), ωB97M-V is off by a mean of 0.20 eV (9.8%), which passes the limit of 12% that was set beforehand, as do its trends. It had no case like this one, so this counts as unchecked.", "On 14 measured vertical detachment energies (two thirds of them of metal halides' closed-shell anions), ωB97M-V is off by a mean of 0.13 eV (2.7%), but that is too few to judge. It gave no value for 1 more. Its mean signed error is -2.0%, and its largest is 0.22 eV. Its differences between related molecules are 17% off, and 5 of the 5 that are clearly not zero have the right sign. The other methods' mean errors are PBE0-D3(BJ) 11.1% on 14, r²SCAN-D4 15.0% on 14, B2GP-PLYP-D3(BJ) 5.4% on 14, CCSD(T) 1.2% on 14.", "On 16 measured thresholds of dissociative ionisation (of halomethanes, three hydrides and three carbonyls), ωB97M-V is off by a mean of 0.25 eV (2.1%), which passes the limit of 3% that was set beforehand, as do its trends. It had no case like this one, so this counts as unchecked.", "Vertical affinities and the other thresholds have no check of their own."], "check_of_the_search": "120 of these molecules, of up to 25 atoms, were drawn at random and calculated again from other starts, with twice the search. Of 63 main-group ones, 59 kept their ionisation energies and adiabatic affinity within 0.05 eV (about 0.5% of an ionisation energy), and in 1 a value changed by over 0.2 eV or only one search found the ion. Of 57 with a transition metal, 54 kept their ionisation energies and adiabatic affinity within 0.05 eV (about 0.5% of an ionisation energy), and in none a value changed by over 0.2 eV or only one search found the ion.", "check_in_a_second_code": "Psi4 1.11 repeated ωB97M-V's single points for 56 small molecules drawn at random, from its own first guess and with no search for the electronic state. Of 99 adiabatic ionisation energies and affinities, 88 agree within 0.02 eV (about 0.2% of an ionisation energy, or 1% of an affinity), and 9 differ by over 0.1 eV. In 8 of those Psi4's total energies are the higher, as they would be if it stopped in a higher state. The median difference is 0.3 meV. ", "ionisation": {"vertical_ionisation_energy": {"eV": {"ωB97M-V": 8.73, "PBE0-D3(BJ)": 8.6, "r²SCAN-D4": 8.36, "B2GP-PLYP-D3(BJ)": 8.43, "CCSD(T)": 8.56}, "agreement": "They agree on its sign, and span 0.37 eV (4% of ωB97M-V's).", "of_which_eV": {"spin–orbit": -0.02}}, "adiabatic_ionisation_energy": {"eV": {"ωB97M-V": 8.54, "PBE0-D3(BJ)": 8.4, "r²SCAN-D4": 8.24, "B2GP-PLYP-D3(BJ)": 8.28, "CCSD(T)": 8.43}, "agreement": "They agree on its sign, and span 0.30 eV (4% of ωB97M-V's).", "of_which_eV": {"zero-point": 0.0, "spin–orbit": 0.0}}, "the_ion's_relaxation_from_the_neutral's_structure_in_ωB97M-V_eV": -0.22, "the_orbital_that_is_emptied_in_ωB97M-V": {"percent_on": {"Mo 4d": 68, "Cl 3p": 26}, "rms_radius_Å": 1.6, "without_that_electron_it_is_a": "doublet"}}, "attachment": {"vertical_electron_affinity": {"eV": {"ωB97M-V": 1.64, "PBE0-D3(BJ)": 1.53, "r²SCAN-D4": 1.36, "B2GP-PLYP-D3(BJ)": 1.47, "CCSD(T)": 1.58}, "agreement": "They agree on its sign, and span 0.28 eV (17% of ωB97M-V's).", "of_which_eV": {"spin–orbit": 0.02}}, "adiabatic_electron_affinity": {"eV": {"ωB97M-V": 2.44, "PBE0-D3(BJ)": 2.25, "r²SCAN-D4": 2.12, "B2GP-PLYP-D3(BJ)": 2.23, "CCSD(T)": 2.38}, "agreement": "They agree on its sign, and span 0.32 eV (13% of ωB97M-V's).", "of_which_eV": {"zero-point": 0.04, "spin–orbit": 0.0}}, "anion's_vertical_detachment_energy": {"eV": {"ωB97M-V": 3.12, "PBE0-D3(BJ)": 2.97, "r²SCAN-D4": 2.76, "B2GP-PLYP-D3(BJ)": 2.93, "CCSD(T)": 3.02}, "agreement": "They agree on its sign, and span 0.36 eV (12% of ωB97M-V's).", "of_which_eV": {"spin–orbit": 0.0}}, "the_ion's_relaxation_from_the_neutral's_structure_in_ωB97M-V_eV": -0.79, "the_extra_electron's_orbital_in_the_relaxed_anion_in_ωB97M-V": {"percent_on": {"Mo 4d": 69, "Cl 3p": 26}, "rms_radius_Å": 1.7, "without_that_electron_it_is_a": "triplet"}}, "breaking": {"a_threshold_is": "The least energy that an electron has to bring, for two parts at rest in their lowest forms. An ion can appear later than that, since no barrier or rate of breaking is calculated, and attachment happens only at the molecule's resonances, which aren't calculated either. A negative threshold means that the step gives out energy. To break a bond into neutrals or an ion pair, an electron usually has to excite the molecule first, which can take several eV more than the energy given. Only the breaks that are listed were calculated, and another, such as one within a ligand or the loss of H2 or HX, may need less.", "breaks": [{"parts": [{"species": "MoCl3", "name": "molybdenum trichloride", "spins": {"MoCl3": "quartet", "MoCl3⁺": "triplet", "MoCl3⁻": "quintet"}, "in_ωB97M-V_eV": {"adiabatic ionisation energy": 9.11, "adiabatic electron affinity": 2.52}}, {"species": "CH3", "name": "methyl radical", "spins": {"CH3": "doublet", "CH3⁺": "singlet", "CH3⁻": "singlet"}, "in_ωB97M-V_eV": {"adiabatic ionisation energy": 9.74, "adiabatic electron affinity": 0.05}}], "thresholds": [{"bond dissociation energy at 0 K": "MoMeCl3 → MoCl3 + CH3", "eV": {"ωB97M-V": 2.22, "PBE0-D3(BJ)": 2.26, "r²SCAN-D4": 2.3, "B2GP-PLYP-D3(BJ)": 2.32, "CCSD(T)": 2.25}, "agreement": "They agree on its sign, and span 0.10 eV (5% of ωB97M-V's).", "of_which_eV": {"zero-point": -0.16, "spin–orbit": 0.0}}, {"dissociative ionisation": "e⁻ + MoMeCl3 → MoCl3⁺ + CH3 + 2 e⁻", "eV": {"ωB97M-V": 11.33, "PBE0-D3(BJ)": 11.24, "r²SCAN-D4": 11.07, "B2GP-PLYP-D3(BJ)": 11.18, "CCSD(T)": 11.23}, "agreement": "They agree on its sign, and span 0.26 eV (2% of ωB97M-V's).", "of_which_eV": {"zero-point": -0.16, "spin–orbit": -0.01}, "dissociation_energy_of_MoMeCl3⁺_into_these_in_ωB97M-V_eV": 2.79}, {"dissociative ionisation": "e⁻ + MoMeCl3 → MoCl3 + CH3⁺ + 2 e⁻", "eV": {"ωB97M-V": 11.96, "PBE0-D3(BJ)": 12.25, "r²SCAN-D4": 12.45, "B2GP-PLYP-D3(BJ)": 12.1, "CCSD(T)": 12.05}, "agreement": "They agree on its sign, and span 0.49 eV (4% of ωB97M-V's).", "of_which_eV": {"zero-point": -0.12, "spin–orbit": 0.0}, "dissociation_energy_of_MoMeCl3⁺_into_these_in_ωB97M-V_eV": 3.42}, {"dissociative attachment": "e⁻ + MoMeCl3 → MoCl3⁻ + CH3", "eV": {"ωB97M-V": -0.3, "PBE0-D3(BJ)": -0.13, "r²SCAN-D4": -0.01, "B2GP-PLYP-D3(BJ)": -0.07, "CCSD(T)": -0.24}, "agreement": "They leave its sign open, as one is within 0.05 eV of zero, and span 0.29 eV (97% of ωB97M-V's).", "of_which_eV": {"zero-point": -0.19, "spin–orbit": 0.0}, "dissociation_energy_of_MoMeCl3⁻_into_these_in_ωB97M-V_eV": 2.14}, {"dissociative attachment": "e⁻ + MoMeCl3 → MoCl3 + CH3⁻", "eV": {"ωB97M-V": 2.17, "PBE0-D3(BJ)": 2.34, "r²SCAN-D4": 2.43, "B2GP-PLYP-D3(BJ)": 2.37, "CCSD(T)": 2.19}, "agreement": "They agree on its sign, and span 0.26 eV (12% of ωB97M-V's).", "of_which_eV": {"zero-point": -0.19, "spin–orbit": 0.0}, "dissociation_energy_of_MoMeCl3⁻_into_these_in_ωB97M-V_eV": 4.61}, {"ion pair": "e⁻ + MoMeCl3 → MoCl3⁻ + CH3⁺ + e⁻", "eV": {"ωB97M-V": 9.44, "PBE0-D3(BJ)": 9.86, "r²SCAN-D4": 10.14, "B2GP-PLYP-D3(BJ)": 9.7, "CCSD(T)": 9.57}, "agreement": "They agree on its sign, and span 0.70 eV (7% of ωB97M-V's).", "of_which_eV": {"zero-point": -0.15, "spin–orbit": 0.0}}]}, {"parts": [{"species": "MoMeCl2", "name": "dichloro(methyl)molybdenum", "spins": {"MoMeCl2": "quartet", "MoMeCl2⁺": "triplet", "MoMeCl2⁻": "quintet"}, "in_ωB97M-V_eV": {"adiabatic ionisation energy": 8.46, "adiabatic electron affinity": 2.11}}, {"species": "Cl", "name": "chlorine atom", "spins": {"Cl": "doublet", "Cl⁺": "triplet", "Cl⁻": "singlet"}, "in_ωB97M-V_eV": {"adiabatic ionisation energy": 12.99, "adiabatic electron affinity": 3.59}}], "thresholds": [{"bond dissociation energy at 0 K": "MoMeCl3 → MoMeCl2 + Cl", "eV": {"ωB97M-V": 3.69, "PBE0-D3(BJ)": 3.76, "r²SCAN-D4": 3.96, "B2GP-PLYP-D3(BJ)": 3.84, "CCSD(T)": 3.72}, "agreement": "They agree on its sign, and span 0.27 eV (7% of ωB97M-V's).", "of_which_eV": {"zero-point": -0.07, "spin–orbit": -0.04}}, {"dissociative ionisation": "e⁻ + MoMeCl3 → MoMeCl2⁺ + Cl + 2 e⁻", "eV": {"ωB97M-V": 12.15, "PBE0-D3(BJ)": 12.12, "r²SCAN-D4": 12.16, "B2GP-PLYP-D3(BJ)": 12.13, "CCSD(T)": 12.11}, "agreement": "They agree on its sign, and span 0.05 eV (0% of ωB97M-V's).", "of_which_eV": {"zero-point": -0.06, "spin–orbit": -0.04}, "dissociation_energy_of_MoMeCl3⁺_into_these_in_ωB97M-V_eV": 3.61}, {"dissociative ionisation": "e⁻ + MoMeCl3 → MoMeCl2 + Cl⁺ + 2 e⁻", "eV": {"ωB97M-V": 16.67, "PBE0-D3(BJ)": 16.73, "r²SCAN-D4": 16.99, "B2GP-PLYP-D3(BJ)": 16.72, "CCSD(T)": 16.62}, "agreement": "They agree on its sign, and span 0.37 eV (2% of ωB97M-V's).", "of_which_eV": {"zero-point": -0.07, "spin–orbit": -0.01}, "dissociation_energy_of_MoMeCl3⁺_into_these_in_ωB97M-V_eV": 8.14}, {"dissociative attachment": "e⁻ + MoMeCl3 → MoMeCl2⁻ + Cl", "eV": {"ωB97M-V": 1.58, "PBE0-D3(BJ)": 1.72, "r²SCAN-D4": 1.97, "B2GP-PLYP-D3(BJ)": 1.79, "CCSD(T)": 1.58}, "agreement": "They agree on its sign, and span 0.39 eV (25% of ωB97M-V's).", "of_which_eV": {"zero-point": -0.09, "spin–orbit": -0.03}, "dissociation_energy_of_MoMeCl3⁻_into_these_in_ωB97M-V_eV": 4.02}, {"dissociative attachment": "e⁻ + MoMeCl3 → MoMeCl2 + Cl⁻", "eV": {"ωB97M-V": 0.1, "PBE0-D3(BJ)": 0.24, "r²SCAN-D4": 0.39, "B2GP-PLYP-D3(BJ)": 0.33, "CCSD(T)": 0.2}, "agreement": "They agree on its sign, and span 0.29 eV (290% of ωB97M-V's).", "of_which_eV": {"zero-point": -0.07, "spin–orbit": 0.0}, "dissociation_energy_of_MoMeCl3⁻_into_these_in_ωB97M-V_eV": 2.54}, {"ion pair": "e⁻ + MoMeCl3 → MoMeCl2⁺ + Cl⁻ + e⁻", "eV": {"ωB97M-V": 8.56, "PBE0-D3(BJ)": 8.6, "r²SCAN-D4": 8.59, "B2GP-PLYP-D3(BJ)": 8.62, "CCSD(T)": 8.58}, "agreement": "They agree on its sign, and span 0.06 eV (1% of ωB97M-V's).", "of_which_eV": {"zero-point": -0.06, "spin–orbit": 0.0}}]}], "notes": ["In ωB97M-V the lowest dissociative ionisation here is e⁻ + MoMeCl3 → MoCl3⁺ + CH3 + 2 e⁻, at 11.33 eV. It's the lowest in the other methods too.", "In ωB97M-V the lowest dissociative attachment here is e⁻ + MoMeCl3 → MoCl3⁻ + CH3, at -0.30 eV. It's the lowest in the other methods too."]}, "structures": [{"species": "MoMeCl3", "spin": "triplet", "⟨S²⟩_in_ωB97M-V": 2.01, "spins_relaxed": ["singlet", "triplet"], "electronic_energies_of_other_low_spins_over_this_one_eV": {"singlet": {"ωB97M-V": 0.35, "PBE0-D3(BJ)": 0.38, "r²SCAN-D4": 0.43, "B2GP-PLYP-D3(BJ)": 0.38, "note": "This is a mixture of spins (⟨S²⟩ is 1.00 in ωB97M-V), so the pure singlet's gap may differ much. It's probably about twice as large."}}, "starts_relaxed": {"by the learned potential": 22, "by DFT": 10}, "in_ωB97X-D3(BJ)": {"parts": [{"part": "Mo", "count": 1, "Hirshfeld_charge_e": 0.62, "Hirshfeld_spin": 1.62}, {"part": "Me", "count": 1, "distances_Å": {"Mo–C": 2.06}, "Hirshfeld_charge_e": -0.09, "Hirshfeld_spin": 0.05}, {"part": "Cl", "count": 3, "distances_Å": {"Mo–Cl": 2.235}, "Hirshfeld_charge_e": -0.18, "Hirshfeld_spin": 0.11}], "angles_degrees": {"C–Mo–Cl": [104], "Cl–Mo–Cl": [114, 115]}, "zero_point_energy_eV": 1.072, "harmonic_wavenumbers_cm⁻¹": "93 95 96 123 123 182 402 444 445 576 655 655 1241 1429 1429 3035 3134 3134", "atoms_Å": "Mo 0.000 0.000 0.000; C 0.760 -0.158 -1.908; H -0.047 -0.011 -2.632; H 1.531 0.606 -2.055; H 1.197 -1.152 -2.040; Cl -0.845 2.068 0.074; Cl 1.778 -0.316 1.318; Cl -1.527 -1.630 0.097"}}, {"species": "MoMeCl3⁺", "spin": "doublet", "⟨S²⟩_in_ωB97M-V": 0.76, "spins_relaxed": ["doublet", "quartet"], "starts_relaxed": {"by the learned potential": 24, "by DFT": 9}, "in_ωB97X-D3(BJ)": {"parts": [{"part": "Mo", "count": 1, "Hirshfeld_charge_e": 0.8, "Hirshfeld_spin": 0.78}, {"part": "Me", "count": 1, "distances_Å": {"Mo–C": 2.022}, "Hirshfeld_charge_e": 0.09, "Hirshfeld_spin": 0.03}, {"part": "Cl", "count": 2, "distances_Å": {"Mo–Cl": 2.163}, "Hirshfeld_charge_e": 0.03, "Hirshfeld_spin": 0.08}, {"part": "Cl", "count": 1, "distances_Å": {"Mo–Cl": 2.152}, "Hirshfeld_charge_e": 0.06, "Hirshfeld_spin": 0.03}], "angles_degrees": {"C–Mo–Cl": [103, 105, 106], "Cl–Mo–Cl": [109, 116, 117]}, "zero_point_energy_eV": 1.076, "harmonic_wavenumbers_cm⁻¹": "53 108 130 133 170 203 464 482 504 552 636 644 1238 1366 1399 3012 3114 3157", "atoms_Å": "Mo 0.000 0.000 0.000; C 0.691 -0.147 -1.894; H -0.215 0.034 -2.493; H 1.435 0.629 -2.095; H 1.077 -1.152 -2.090; Cl -0.877 1.972 0.147; Cl 1.761 -0.345 1.188; Cl -1.579 -1.471 0.148"}}, {"species": "MoMeCl3⁻", "spin": "quartet", "⟨S²⟩_in_ωB97M-V": 3.77, "spins_relaxed": ["doublet", "quartet"], "electronic_energies_of_other_low_spins_over_this_one_eV": {"doublet": {"ωB97M-V": 0.52, "PBE0-D3(BJ)": 0.56, "r²SCAN-D4": 0.56, "B2GP-PLYP-D3(BJ)": 0.56, "note": "This is a mixture of spins (⟨S²⟩ is 1.37 in ωB97M-V), so the pure doublet's gap may differ much."}}, "starts_relaxed": {"by the learned potential": 40, "by DFT": 17}, "in_ωB97X-D3(BJ)": {"parts": [{"part": "Mo", "count": 1, "Hirshfeld_charge_e": 0.43, "Hirshfeld_spin": 2.55}, {"part": "Me", "count": 1, "distances_Å": {"Mo–C": 2.103}, "Hirshfeld_charge_e": -0.26, "Hirshfeld_spin": 0.06}, {"part": "Cl", "count": 1, "distances_Å": {"Mo–Cl": 2.323}, "Hirshfeld_charge_e": -0.35, "Hirshfeld_spin": 0.12}, {"part": "Cl", "count": 2, "distances_Å": {"Mo–Cl": 2.393}, "Hirshfeld_charge_e": -0.41, "Hirshfeld_spin": 0.13}], "angles_degrees": {"C–Mo–Cl": [96, 110], "Cl–Mo–Cl": [102, 147]}, "zero_point_energy_eV": 1.037, "harmonic_wavenumbers_cm⁻¹": "56 70 105 108 119 126 300 326 366 535 621 670 1204 1435 1450 3008 3093 3131", "atoms_Å": "Mo 0.000 0.000 0.000; C 0.809 -0.254 -1.924; H 0.041 -0.165 -2.697; H 1.620 0.455 -2.113; H 1.224 -1.272 -1.963; Cl -0.917 2.126 0.192; Cl 2.102 0.254 1.116; Cl -1.935 -1.357 -0.371"}}], "run_times": ["search over shapes, conformers and spins, with the learned potential OrbMol-v2, 2 runs (7 to 8 atoms): 14 to 19 s each on 4 vCPUs (AMD EPYC, Intel Xeon).", "ωB97X-D3(BJ) relaxations of a neutral species, with its vibrations, and its single points in four functionals and with spin–orbit coupling, and its ions at that structure, its Hartree–Fock orbitals and its dipole in small fields, in PySCF (8 atoms): 1,719 s on 8 vCPUs (AMD EPYC).", "CCSD(T) in a quadruple-zeta basis, in PySCF, 18 runs (4 to 8 atoms): 510 to 4,232 s each on 16 vCPUs (AMD EPYC, Intel Xeon).", "search over the ions' shapes, conformers and spins, with the learned potential OrbMol-v2, 4 runs (4 to 8 atoms): 19 to 44 s each on 4 vCPUs (AMD EPYC).", "ωB97X-D3(BJ) relaxations of a cation, with its vibrations, and its single points in four functionals and with spin–orbit coupling, in PySCF (8 atoms): 1,154 s on 8 vCPUs (AMD EPYC).", "ωB97X-D3(BJ) relaxations of an anion, with its vibrations, and its single points in four functionals and with spin–orbit coupling, in PySCF (8 atoms): 2,587 s on 8 vCPUs (AMD EPYC).", "ωB97X-D3(BJ) relaxations of a neutral species, with its vibrations, and its single points in four functionals and with spin–orbit coupling, and its ions at that structure, its Hartree–Fock orbitals and its dipole in small fields, in PySCF, 4 runs (1 to 7 atoms): 20 to 1,158 s each on 4 vCPUs (AMD EPYC, Intel Xeon).", "ωB97X-D3(BJ) relaxations of a cation, with its vibrations, and its single points in four functionals and with spin–orbit coupling, in PySCF, 4 runs (1 to 7 atoms): 14 to 1,028 s each on 4 vCPUs (AMD EPYC, Intel Xeon).", "ωB97X-D3(BJ) relaxations of an anion, with its vibrations, and its single points in four functionals and with spin–orbit coupling, in PySCF, 4 runs (1 to 7 atoms): 13 to 967 s each on 4 vCPUs (AMD EPYC, Intel Xeon).", "CCSD(T) in a quadruple-zeta basis, in PySCF, 6 runs (1 to 4 atoms): 6 to 14 s each on 4 vCPUs (AMD EPYC)."]}